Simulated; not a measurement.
{"material": "amorphous As₃₆Ga₁₉Se₄₅", "family": "infrared chalcogenide glasses", "design": {"base": "Se", "second": "As", "second_percent": 36, "third": "Ga", "third_percent": 19, "fourth": null, "fourth_percent": 0}, "nominal_atomic_percent": {"As": 36.0, "Ga": 19.0, "Se": 45.0}, "method": "One cell of this glass, which learned potentials quenched from the melt and DFT then relaxed. One cell's values scatter about the glass's. The melts were cooled under a load, which was chosen to bring six trial glasses near their measured densities. So fast a quench leaves more disorder than a real glass has, and the composition may really crystallise or unmix. VASP then calculated the cells in r²SCAN+rVV10 at one k-point, without spin. A learned potential proposes how the ions follow a strain or a field, and directions in which it slides are pinned. That can leave one cell's modulus a fifth too high. The moduli are Voigt's averages, an upper bound. Neighbours are counted within 0.4 Å of the sum of their covalent radii but not across four-membered rings, and their means are over the atoms. The mean bond length averages each kind of bond's median. The formation energy is from the elements' crystals and molecules, with no correction. The electrons' responses are plain r²SCAN's. The spectrum is of independent electrons on a finer mesh, with the empty bands raised by HSE06's shift. Tauc's line is fitted where α is 100,000 to 400,000 per cm. The index is at 1550 nm, from that spectrum alone. The index leaves out the defects' absorption, below the Tauc gap or under 0.25 eV in r²SCAN. A nearly gapless cell's index can be a fifth from the others'.", "check_against_measurements": {"summary": "Against measurements on chalcogenide films and glasses, this method's mean error, and its root-mean-square error in a change, were: density 3% low and 4% (32 cases, and 1 with no value); Young's modulus 14% low and 20% (32 cases); index 7% high and 11% (18 cases); dielectric constant κ 4% high and 24% (8 cases, and 2 with no value); Tauc gap 22% low and 29% (27 cases). Over amorphous materials of all sorts, they were 1% high and 2% for 50 bond lengths, and 1% high and 13% for 53 coordination numbers. Between like materials the Tauc gap did no better than predicting no change. There were too few cases to judge dielectric constant κ. No formation energy or thermal conductivity was compared.", "properties": {"density": {"bar": "met", "least_change_taken_as_resolved": "10%"}, "Young's modulus": {"bar": "missed, with an error in a change of 20%, against a bar of 13% and 44% for predicting no change", "least_change_taken_as_resolved": "22%"}, "refractive index": {"bar": "missed, with an error in a change of 11%, against a bar of 3.5% and 22% for predicting no change", "least_change_taken_as_resolved": "13%"}, "mean bond length": {"bar": "missed, with an error in a change of 2.7% among films, against a bar of 2% and 22% for predicting no change", "least_change_taken_as_resolved": "4%"}, "mean coordination number": {"bar": "missed, with an error in a change of 13% (15% among films), against a bar of 10% and 69% for predicting no change", "least_change_taken_as_resolved": "17%"}}, "failed": {"Tauc gap, between like materials": "an error in a change of 29%, against a bar of 9% and 24% for predicting no change"}}, "atoms_in_the_cell": {"As": 37, "Ga": 19, "Se": 46}, "density_g_per_cm3": 4.628, "youngs_modulus_gpa": 24.423, "mean_coordination": 2.922, "mean_bond_length_angstrom": 2.45, "formation_energy_ev_per_atom": -0.251, "bulk_modulus_gpa": 20.722, "shear_modulus_gpa": 9.368, "failures": [], "structure_from_the_learned_potential": {"cubic_cell_side_angstrom": 13.968, "positions_angstrom": {"As": [[13.134, 13.909, 0.893], [11.568, 1.889, 1.048], [8.083, 1.21, 13.147], [6.948, 10.457, 9.45], [3.03, 9.894, 11.596], [2.899, 13.188, 6.513], [3.814, 11.421, 7.996], [12.833, 10.491, 2.853], [5.389, 12.423, 9.594], [4.483, 8.015, 10.85], [1.939, 5.1, 13.566], [2.884, 2.05, 11.494], [13.548, 3.418, 1.305], [1.02, 1.418, 1.691], [0.947, 11.051, 0.319], [5.477, 4.196, 13.116], [2.258, 11.645, 4.704], [11.547, 2.458, 12.654], [12.493, 12.39, 4.606], [0.959, 10.942, 10.791], [5.094, 8.932, 3.097], [10.057, 0.699, 11.716], [6.602, 1.367, 11.162], [13.346, 10.127, 12.573], [4.589, 9.928, 0.877], [13.032, 9.878, 7.73], [1.715, 12.624, 12.506], [10.019, 7.021, 7.945], [10.088, 4.405, 12.495], [13.58, 13.912, 12.444], [6.315, 9.586, 11.67], [3.487, 4.511, 11.714], [2.424, 9.06, 13.925], [6.42, 2.892, 7.796], [0.197, 8.022, 6.467], [11.462, 10.468, 5.904], [4.793, 11.571, 11.871]], "Ga": [[8.058, 6.845, 0.022], [5.276, 5.812, 5.428], [6.038, 13.387, 1.585], [11.685, 1.349, 8.564], [13.944, 2.696, 5.193], [6.28, 2.267, 3.74], [9.538, 12.241, 8.172], [10.457, 8.788, 0.846], [8.441, 4.257, 4.749], [2.941, 8.214, 3.9], [10.05, 6.109, 2.329], [11.538, 6.335, 12.887], [6.483, 6.984, 8.004], [12.982, 6.76, 9.566], [1.291, 1.636, 8.29], [1.632, 5.516, 3.087], [4.657, 11.16, 3.991], [9.983, 0.886, 5.326], [6.525, 13.405, 5.771]], "Se": [[11.614, 2.37, 6.296], [2.241, 9.505, 5.925], [11.082, 11.01, 1.307], [0.784, 13.365, 7.51], [5.805, 6.594, 13.368], [8.924, 4.611, 0.681], [0.464, 0.692, 3.915], [1.15, 7.823, 2.415], [8.784, 11.709, 10.353], [3.53, 1.548, 9.275], [13.496, 2.317, 9.729], [1.108, 7.146, 8.471], [5.014, 4.863, 7.716], [6.901, 12.341, 3.631], [9.239, 10.366, 6.617], [3.009, 4.255, 1.6], [8.705, 2.103, 3.591], [5.063, 1.531, 1.921], [10.366, 5.545, 4.554], [11.394, 5.214, 8.727], [8.255, 6.967, 9.585], [11.472, 8.762, 9.173], [6.786, 7.605, 5.745], [13.592, 6.785, 11.825], [12.094, 12.065, 11.965], [5.283, 1.608, 5.853], [13.509, 4.69, 3.943], [8.482, 8.035, 2.107], [12.063, 6.947, 1.266], [4.544, 8.327, 8.509], [0.38, 3.348, 12.936], [9.703, 8.071, 12.59], [10.472, 13.152, 3.744], [11.725, 8.796, 4.248], [8.448, 3.888, 7.102], [1.713, 3.245, 6.63], [3.915, 12.169, 1.477], [6.799, 3.786, 11.104], [8.388, 0.18, 7.092], [6.347, 4.712, 3.579], [5.663, 11.215, 6.463], [4.729, 1.019, 12.613], [9.651, 2.033, 9.781], [7.641, 12.914, 13.83], [2.92, 6.107, 5.135], [11.775, 12.931, 8.265]]}}, "structure_relaxed_by_dft": {"cubic_cell_side_angstrom": 14.05, "positions_angstrom": {"As": [[13.242, 13.847, 0.699], [11.752, 1.827, 1.051], [8.018, 1.223, 13.17], [6.936, 10.626, 9.536], [3.088, 9.915, 11.639], [2.929, 13.295, 6.575], [3.808, 11.535, 8.087], [12.958, 10.501, 2.952], [5.346, 12.569, 9.745], [4.612, 8.076, 10.933], [2.186, 5.554, 13.777], [2.755, 2.246, 11.64], [13.942, 2.897, 1.347], [1.277, 0.86, 1.622], [0.956, 11.162, 0.252], [5.474, 4.301, 13.114], [2.252, 11.676, 4.827], [11.631, 2.467, 12.708], [12.524, 12.398, 4.72], [0.981, 10.946, 10.812], [5.046, 9.01, 3.08], [10.082, 0.695, 11.834], [6.526, 1.481, 11.18], [13.446, 10.168, 12.614], [4.589, 10.083, 0.886], [13.135, 9.956, 7.799], [1.718, 12.68, 12.463], [10.089, 7.074, 8.034], [10.136, 4.406, 12.548], [13.636, 13.922, 12.284], [6.389, 9.719, 11.765], [3.42, 4.679, 11.787], [2.457, 9.196, 13.949], [6.559, 2.965, 7.862], [0.228, 8.084, 6.564], [11.471, 10.492, 6.009], [4.786, 11.654, 12.009]], "Ga": [[8.089, 6.881, 0.027], [5.369, 5.834, 5.451], [6.017, 13.505, 1.613], [11.716, 1.336, 8.598], [13.939, 2.3, 5.129], [6.347, 2.288, 3.806], [9.591, 12.325, 8.251], [10.507, 8.802, 0.869], [8.607, 4.256, 4.792], [2.94, 8.24, 3.962], [10.105, 6.099, 2.316], [11.554, 6.358, 12.98], [6.505, 7.116, 8.011], [13.092, 6.786, 9.619], [1.203, 1.762, 8.329], [1.855, 5.497, 3.064], [4.659, 11.224, 4.085], [9.999, 0.778, 5.303], [6.536, 13.512, 5.848]], "Se": [[11.673, 2.275, 6.217], [2.278, 9.492, 6.03], [11.309, 10.981, 1.261], [0.804, 13.529, 7.571], [5.819, 6.705, 13.45], [8.952, 4.631, 0.646], [0.578, 0.318, 3.853], [1.117, 7.713, 2.534], [8.77, 11.897, 10.429], [3.391, 1.868, 9.391], [13.467, 2.431, 9.747], [1.149, 7.209, 8.582], [5.134, 4.927, 7.742], [6.864, 12.457, 3.683], [9.257, 10.396, 6.758], [3.16, 4.267, 1.495], [8.769, 2.085, 3.623], [5.102, 1.591, 1.983], [10.557, 5.515, 4.516], [11.42, 5.254, 8.913], [8.275, 7.13, 9.608], [11.585, 8.793, 9.243], [6.748, 7.738, 5.735], [13.677, 6.82, 11.933], [12.119, 12.051, 11.943], [5.359, 1.662, 5.955], [13.754, 4.162, 3.374], [8.541, 8.038, 2.14], [12.108, 6.959, 1.26], [4.59, 8.45, 8.591], [0.057, 4.352, 13.487], [9.747, 8.118, 12.679], [10.512, 13.092, 3.76], [11.792, 8.842, 4.33], [8.605, 3.928, 7.157], [1.503, 3.248, 6.49], [3.87, 12.283, 1.578], [6.836, 3.902, 11.137], [8.447, 0.179, 7.125], [6.488, 4.734, 3.628], [5.691, 11.317, 6.565], [4.646, 1.199, 12.692], [9.694, 2.01, 9.862], [7.535, 13.0, 13.862], [2.965, 6.077, 5.166], [11.843, 12.999, 8.28]]}}, "run_times": ["melt and quench on a learned NEP in LAMMPS, and an anneal on PET-MAD-S 1.6, 6 runs (98 to 102 atoms): 1,170 to 1,268 s each on 4 vCPUs (AMD EPYC).", "r²SCAN+rVV10 relaxation in VASP, 6 runs (98 to 102 atoms): 282 to 856 s each on 16 vCPUs (AMD EPYC, Intel Xeon).", "r²SCAN response to a field in VASP, 3 runs (98 to 102 atoms): 934 to 2,767 s each on 16 vCPUs (AMD EPYC, Intel Xeon).", "r²SCAN+rVV10 force constants in VASP, 2 runs (98 to 102 atoms): 391 to 683 s each on 16 vCPUs (AMD EPYC, Intel Xeon).", "r²SCAN+rVV10 elastic constants in VASP, 6 runs (98 to 102 atoms): 539 to 899 s each on 16 vCPUs (Intel Xeon).", "HSE06 levels in VASP, 4 runs (98 to 102 atoms): 136 to 1,014 s each on 16 vCPUs (AMD EPYC, Intel Xeon).", "r²SCAN optical spectrum in VASP, 4 runs (98 to 102 atoms): 361 to 623 s each on 16 vCPUs (AMD EPYC, Intel Xeon).", "r²SCAN response to a field in VASP, with no result: 90 s on 16 vCPUs (Intel Xeon)."]}